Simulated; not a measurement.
{"formula": "Li3Y2PuSe6", "space_group": "C2/m", "property": "magnetic ground state among collinear orders", "method": {"name": "r²SCAN", "program": "dft", "known_error": "On compounds of Ce, Yb and the actinides in our tests, it told rightly whether a magnet has a net moment or is an antiferromagnet in 29 of 41, and gave moments to 30 of 43 that have no magnetic order."}, "notes": ["The moments are spins alone, and a site's is that within a sphere whose radius is about 0.4 of its atom's shortest bond.", "The values with spin–orbit coupling rest on a further run, with no atom moved and the spins started along c. All the others leave it out. A small change in an actinide's spin doesn't show that the coupling matters little.", "A partly filled 5f shell has several states in r²SCAN, and a calculation can end in one that is up to 0.1 eV per atom above the lowest, with another gap and another ranking of the magnetic orders.", "The moments on plutonium are the spins alone, without the orbital moment, which opposes the spin and is usually as large or larger. The real moments on plutonium, and their order, may be quite different, or they may vanish. With five 5f electrons plutonium's real moment is about 1 μB at most, and with six it is zero, so a larger spin here doesn't mean a larger real moment.", "r²SCAN puts the filled 5f levels of plutonium too high and the empty ones too low, so the real gap may be much wider than r²SCAN's.", "With spin–orbit coupling a gap in r²SCAN is usually too narrow, so it needn't be nearer the real one than the gap without."], "caution": "Some of these results are doubtful; see the notes after them.", "structure": {"cell": {"a": 7.098, "b": 12.325, "c": 6.903, "beta": 110.11}, "sites": [["Li", "2a", 0, 0, 0], ["Li", "4g", 0, 0.3324, 0], ["Y", "4h", 0, 0.1666, 0.5], ["Pu", "2d", 0, 0.5, 0.5], ["Se", "4i", 0.2457, 0, 0.7533], ["Se", "8j", 0.2464, 0.1696, 0.2475]], "relaxed_in": "r²SCAN", "starting_structure": "a calculated one from the Alexandria database"}, "values": {"magnetic_order": "antiferromagnetic", "kind_of_order_is_decided_in_this_method": true, "net_moment_μB_per_formula_unit": 0.0, "site_moments_μB": {"Pu": [4.81, -4.81]}, "with_spin_orbit": {"sizes_of_spin_moments_μB": {"Pu": 4.62}}, "without_it_on_the_same_k_points": {"sizes_of_spin_moments_μB": {"Pu": 4.81}}, "list_of_orders": [{"order": "spins opposed in all of the Pu–Pu pairs at 6.90 Å, all at 7.09 Å and half at 7.12 Å", "energy_meV_per_magnetic_atom": -2.5}, {"order": "the ground state's order (spins opposed in none of the Pu–Pu pairs at 6.90 Å, all at 7.09 Å and half at 7.12 Å)", "energy_meV_per_magnetic_atom": -2.2}, {"order": "spins opposed in none of the Pu–Pu pairs at 6.90 Å, none at 7.09 Å and all at 7.12 Å", "energy_meV_per_magnetic_atom": -0.6}, {"order": "spins opposed in all of the Pu–Pu pairs at 6.90 Å, none at 7.09 Å and none at 7.12 Å", "energy_meV_per_magnetic_atom": -0.3}, {"order": "parallel spins", "energy_meV_per_magnetic_atom": 0}]}, "ground_state": {"method": "r²SCAN", "program": "dft", "energy_above_hull_meV_per_atom": 0}, "notes_on_the_results": {"notes": ["By their coarse meshes of k-points, the list's energies can be several meV off.", "Spins are parallel out to 6.90 Å, and opposed in 2/3 of the Pu–Pu pairs at 7.11 Å and in all at 8.02 Å. The spins form alternating (110) layers, 5.9 Å apart. With its spins parallel, the net moment is 5.00 μB per formula unit, which counts the spin outside the spheres too.", "This is the lowest state found from six collinear starts. The list's distances and energies, per Pu, are from rougher runs with fewer k-points, on the structure relaxed from parallel spins. With the two compared states relaxed and with the full k-points, this state lies 1.5 meV per Pu below parallel spins. The order that is lowest in the list has no final run to set against this one, so the pattern of the opposed spins is in doubt. The list leaves out further states, from +1.7 up.", "The ground state's band edges weren't searched for again with spin–orbit coupling, so its gap with that may be too wide."]}}